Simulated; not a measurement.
{"film": "amorphous In–Ga–Zn oxide (In:Ga:Zn = 1:1:4)", "defect": "one added H", "method": "Plane-wave PAW DFT in VASP 6.6.1, with the potentials In_d, Ga_d_GW, Zn, O and H, at 450 eV, in a periodic amorphous cell of about 72 metal atoms, made self-consistent at the one k-point (¼, ¼, ¼). Each run begins with a rough one in PBEsol, which in a charged cell gives a BRMIX warning, as it starts from neutral atoms. Every run is a single point at a structure that r²SCAN relaxed in our DFT code, in a cell that a learned potential had quenched. A defect's structure is a minimum from a search about one site. It needn't be the lowest there, nor its charge the stable one. The cell has one defect for about 100 O, and a uniform background cancels any charge. Its O are matched to the perfect film's by the least movement, which also names any vacant site, and a distance from the defect is from the nearest of that site and its H. r²SCAN and LAK are meta-GGAs, and HSE06 is a screened hybrid. A quadrupole coupling, as NMR sees it, is C_Q = eQV_zz/h, where V_zz is the largest principal value in size of the electric field gradient at the nucleus, with the atoms at rest and no spin. η is that tensor's asymmetry, from 0 to 1, and near 1 the sign of C_Q means little. Q is 2.85783 for ²H, −25.58 for ¹⁷O, 772 for ¹¹⁵In, 107 for ⁷¹Ga and 122 for ⁶⁷Zn, in mb (Pyykkö, Mol. Phys. 116, 1328, 2018), the last good to 8%. The cores are frozen, so their polarisation is left out. The atoms described are any H, any hydroxyl's O, the nearest metal to any H on metal and, where electrons are trapped, the nearby metal or pair of metals whose spheres gain most s electrons in r²SCAN. Beside an H, those must also match the metals that hold the electrons in our DFT code. If that leaves no O or no metal, the most changed one is added, which is that within 4 Å whose 1s level the defect moves most, up or down. In, Ga and Zn count as bonded to O within 2.65, 2.35 and 2.5 Å, and to H within 2.45, 2.2 and 2.25, and H to O within 1.3.", "film's_making": "The film is modelled by 6 cubic, periodic and stoichiometric cells of 156 atoms, with no surface and no hydrogen of their own. A learned potential cooled each from a melt, at 10 K/ps from 1,900 to 700 K, at no pressure. 2 more of this film's cells were dropped for beginning to crystallise. r²SCAN relaxed the cells to zero pressure, though a cube keeps a shear stress of about 1 GPa, and aged them: it put a vacancy (neutral, and +2) or a proton at each O, or a hydride beside each metal atom, relaxed, undid that and relaxed again, and kept any form that was over 0.04 eV lower with no O–O or metal–metal bond. A wider search can still find lower ones. A sputtered or ALD film isn't made so, and its structure may differ.", "known_errors": "Against PySCF's r²SCAN with all electrons in 11 small molecules, the gradients at In, Ga and Zn were on average 10 to 12% too small with the usual potentials, and 2 to 4% with semicore ones, which free the next s and p shells. With either they were about 4% too small at O, and 3% too large at H. In four cells of amorphous InGaZnO₄, semicore potentials raised In's by 10%, Ga's by 9% and Zn's by 4%. No value here is corrected for that. In five defects' cells with the usual potentials, a cutoff of 600 eV or four k-points moved an element's in r²SCAN by under 1% on average. No larger cell was tried, and no second code has repeated a film.", "lab_check": "Against seven measured couplings of Zn, Ga and O in crystalline oxides and hydroxides, r²SCAN's median miss was 20%, which misses our bar of 15%, LAK's 20% and HSE06's 18%. r²SCAN's were 20 to 26% too small at three Ga, 43% at the one Zn, and up to 17% too large at three O. With semicore potentials, which we tried afterwards, its median miss was 18%. We found none at In or H, or in a film.", "series": "Quadrupole couplings: added H atoms in amorphous In–Ga–Zn oxide (In:Ga:Zn = 1:1:4)", "cell": {"name": "cell 5, site 107", "atoms_with_no_defect": "In12 Ga12 Zn48 O84", "side_Å": 12.55, "film's_density_g/cm³": 5.7}, "charge": "−1", "hydrogen_is": "H on metal", "atoms_within_4_Å_of_the_defect_or_described_below,_by_their_numbers_in_this_cell,_xyz_in_Å": "H 156: 0.00 0.00 0.00; In 3: 0.46 1.03 -1.45; In 9: 1.74 -1.01 0.47; Zn 62: -1.01 0.31 1.88; O 123: 0.97 0.07 2.13; Zn 31: -1.32 -1.85 -0.61; O 125: -1.08 -0.66 -2.17; O 109: 0.56 -2.52 -0.25; O 154: -2.09 -1.12 1.20; O 117: 2.48 0.15 -1.15; O 107: 1.45 2.39 0.01; O 95: -1.46 1.99 -1.45; O 87: -1.39 2.15 1.66; Zn 28: 1.67 1.99 1.93; Zn 61: -2.68 0.52 -1.97; Ga 13: -1.82 2.91 0.07; O 99: 0.83 1.89 -3.28; Zn 68: 3.56 1.78 -0.28", "about_this_form": ["This form came from a search for H on metal, which usually isn't the lowest at this charge: in r²SCAN a hydroxyl beside a metal–metal bond is often lower."], "nuclei": [{"nucleus": "²H of atom 156", "is": "an H on metal", "neighbours_(and_how_many_O_each_metal_has)": "In at 1.83 Å (5 O), In at 2.06 Å (4 O), Zn at 2.16 Å (4 O); nearest O at 2.34 and 2.51 Å", "C_Q_MHz": {"r²SCAN": 0.037, "LAK": 0.038, "HSE06": 0.038}, "η": {"r²SCAN": 0.65, "LAK": 0.66, "HSE06": 0.68}}, {"nucleus": "¹⁷O of atom 125", "is": "the most changed O within 4 Å", "neighbours_(and_how_many_O_each_metal_has)": "Zn at 1.93 Å (4 O), Zn at 1.98 Å (4 O), Zn at 1.99 Å (4 O), In at 2.39 Å (5 O)", "from_the_defect_Å": 2.51, "in_the_perfect_film": "Zn at 1.97 Å (4 O), Zn at 2.00 Å (4 O), Zn at 2.07 Å (4 O), In at 2.26 Å (5 O)", "moved_from_there_Å": 0.18, "in_the_perfect_film_in_r²SCAN": {"C_Q_MHz": 2.66, "η": 0.17}, "C_Q_MHz": {"r²SCAN": -1.88, "LAK": -1.78, "HSE06": -1.88}, "η": {"r²SCAN": 0.32, "LAK": 0.34, "HSE06": 0.32}}, {"nucleus": "¹¹⁵In of atom 3", "is": "the nearest metal to an H on metal", "neighbours": "O at 2.06, 2.15, 2.23, 2.23 and 2.39 Å; H at 1.83 Å; nearest metal Zn at 3.03 Å", "from_the_defect_Å": 1.83, "in_the_perfect_film": "O at 2.05, 2.09, 2.14, 2.18 and 2.26 Å; nearest metal Zn at 3.07 Å", "moved_from_there_Å": 0.08, "in_the_perfect_film_in_r²SCAN": {"C_Q_MHz": -138, "η": 0.94}, "C_Q_MHz": {"r²SCAN": -288, "LAK": -291, "HSE06": -302}, "η": {"r²SCAN": 0.9, "LAK": 0.87, "HSE06": 0.9}}], "other_atoms_within_4_Å": {"columns": "the atom (and its neighbours), its distance from the defect in Å, C_Q in MHz in the perfect film in r²SCAN, the same here in r²SCAN, LAK and HSE06, and η here in r²SCAN", "rows": ["In 9 (4 O and 1 H, was 4 O) 2.06 -183 -140 -138 -148 0.29", "Zn 62 (4 O and 1 H, was 4 O) 2.16 -25.5 24.0 24.2 24.2 0.77", "O 123 (In2Zn2) 2.34 -2.73 2.14 2.14 -2.29 0.98", "Zn 31 (4 O) 2.35 -20.5 -18.6 -19.0 -19.6 0.73", "O 109 (InGaZn) 2.59 4.56 3.86 3.50 4.07 0.43", "O 154 (Zn4) 2.66 1.14 1.53 1.53 1.54 0.26", "O 117 (In2Zn2) 2.74 2.89 -1.38 -1.30 1.51 1.00", "O 107 (InGaZn2) 2.80 3.04 2.83 2.67 2.98 0.42", "O 95 (InGaZn2, was InGaZn) 2.86 3.50 -3.36 -3.18 -3.53 0.95", "O 87 (InGaZn) 3.05 4.93 5.10 4.79 5.30 0.47", "Zn 28 (4 O) 3.24 -16.7 -17.2 -17.5 -18.0 0.35", "Zn 61 (4 O) 3.37 -18.9 -19.6 -19.8 -20.6 0.62", "Ga 13 (4 O) 3.44 -12.1 -13.8 -13.8 -14.3 0.62", "O 99 (In2Zn2) 3.87 2.71 2.84 2.60 3.05 0.40", "Zn 68 (5 O) 3.99 -16.8 -12.6 -13.0 -13.2 0.80"]}, "run_times": ["r²SCAN ground state, with core levels and field gradients, in VASP, 2 runs (156 to 157 atoms): 487 to 602 s each on 16 vCPUs (AMD EPYC).", "LAK ground state, with core levels and field gradients, in VASP (157 atoms): 971 s on 16 vCPUs (AMD EPYC).", "HSE06 ground state, with core levels and field gradients, in VASP (157 atoms): 2,630 s on 16 vCPUs (Intel Xeon)."]}